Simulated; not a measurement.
{"formula": "Rb2B12H12", "space_group": "Fm-3", "property": "lattice thermal conductivity", "of": {"temperature_K": 600}, "method": {"name": "the phonons' Boltzmann equation with three-phonon, four-phonon and isotope scattering, and wave-like tunnelling between branches, on forces from r²SCAN", "program": "The DFT code, phono3py 4.13 and FourPhonon 1.3, with our own scripts for the force constants", "known_error": "In our tests near 300 K, some in PBEsol, crystals that were too anharmonic for this method or had imaginary modes came out at 0.3 to 4 times the measured value."}, "notes": ["Wavevectors q are in the reciprocal axes of the conventional cell.", "The remaining notes are on the crystal's structure and ground state.", "The gap in r²SCAN is typically 20 to 30% too narrow, by our tests."], "caution": "Some of these results are doubtful; see the notes after them.", "structure": {"cell": {"a": 10.843}, "sites": [["Rb", "8c", 0.25, 0.25, 0.25], ["B", "48h", 0, 0.0816, 0.1326], ["H", "48h", 0, 0.1384, 0.2273]], "relaxed_in": "r²SCAN", "starting_structure": "a measured one from the Crystallography Open Database"}, "values": {"conductivity_W_per_m_K": null}, "ground_state": {"method": "r²SCAN", "program": "dft", "energy_above_hull_meV_per_atom": 0, "magnetic_order": "none"}, "notes_on_the_results": {"notes": ["The conductivity isn't settled, since the calculation gives its phonons a mean width of 8.4% of their frequencies, which is too wide for the method, whose limit is 8%. That width may be the method's error, since the crystal has stiff bonds, with phonons up to 2593 cm⁻¹, and where such bonds swing, as in a molecular ion, this method can overstate four-phonon scattering. Without four-phonon scattering, whose calculated rates are unsure once they are so high, the mean width would be 1.7%. The fitted force constants give no imaginary phonon.", "The solution itself came to 1.10 W/(m K), as a mean over directions. That and the figures below may be far off, and count as no values. In our tests, crystals that were too anharmonic mostly came out at 0.4 to 0.9 times their measured conductivities, but CuI at 4 times. The force constants were fitted to the forces in 46 randomly displaced supercells, with Born charges found by perturbation theory with r²SCAN.", "The heat capacity is 2.27 MJ/(m³ K). In displacements as large as classical thermal motion's, the cubic forces are 22% of the harmonic ones. The strongest bonds set that figure, which says little of a loosely held atom. Over all the modes, most of which carry little heat, the phonons' widths are on average 8.4% of their frequencies, and would be 1.7% without four-phonon scattering. Four-phonon collisions make 11% of the scattering of those that carry the heat.", "Half of the heat is carried by phonons below 37 cm⁻¹, and nine tenths below 69, in a spectrum that reaches 2593 and whose widest gap runs from 1095 to 2546. Half is carried by free paths of over 6.1 nm, in modes that hold 0.50% of the heat capacity. Half is carried by phonons that are faster than 1.9 km/s, and half by those that live longer than 3.1 ps. These medians follow whichever modes still carry the heat, so more scattering can raise them.", "By frequency, 19% of the heat is carried below 20 cm⁻¹, and from there, in steps of 10 cm⁻¹, the shares are 20, 16, 25, 5, 5 and 5%, with 5% above 80. By branch, counted from the lowest at each wavevector, the first 6 carry 28, 27, 33, 2, 2 and 5%, and the other 72 together 5%.", "These are the 8 modes with the largest shares of the heat on this mesh of 343 wavevectors, each with its number of equivalent wavevectors, its frequency, speed and lifetime, and their joint share: branch 3 at q = (1/7, 1/7, 1/7), ×8, 28 cm⁻¹, 3.6 km/s, 6.5 ps, 10.3%; branch 1 at q = (1/7, 1/7, 1/7), ×8, 14 cm⁻¹, 1.9 km/s, 16 ps, 6.7%; branch 2 at q = (1/7, 1/7, 1/7), ×8, 14 cm⁻¹, 1.9 km/s, 16 ps, 6.7%; branch 3 at q = (2/7, 0, 0), ×6, 30 cm⁻¹, 3.4 km/s, 6.9 ps, 6.7%; branch 3 at q = (2/7, 2/7, 0), ×12, 43 cm⁻¹, 3.1 km/s, 4.8 ps, 6.5%; branch 3 at q = (3/7, 1/7, 1/7), ×24, 50 cm⁻¹, 3.0 km/s, 2.5 ps, 5.9%; branch 1 at q = (2/7, 0, 0), ×6, 17 cm⁻¹, 1.9 km/s, 9.5 ps, 3.0%; branch 2 at q = (2/7, 0, 0), ×6, 18 cm⁻¹, 2.1 km/s, 7.4 ps, 2.8%. The modes nearest Γ also stand for the longer waves that the mesh misses, so their shares, and those of the lowest frequencies, depend on the mesh.", "It would be 7% higher without four-phonon scattering, the same with one isotope of each element, and 1% lower by relaxation times, which treat every collision as resisting the flow. Tunnelling between modes gives 58% of it, or 0.64 W/(m K), which is left out of the shares of the heat above. Our own correction for the longest sound waves, which phono3py's mesh samples poorly, gives 7% of the conductivity. In grains of 100 nm, whose walls scatter every phonon, it is 1.04 W/(m K), or 95% as much. Of the heat in those grains, tunnelling aside, half is carried below 39 cm⁻¹ and nine tenths below 71, and the lowest three branches carry 85%. Tunnelling isn't calculated again for the mean values without four-phonon scattering, with one isotope of each element and in grains, but is held at 0.64 W/(m K).", "By the fitted force constants, the lowest optical mode at Γ is 69 cm⁻¹, with 100% of its kinetic energy on Rb; and the lowest mode of the waves that double the cell, at L, is 40 cm⁻¹, moving the atoms mostly across the wavevector, with 60% of its kinetic energy on Rb and 36% on B.", "At 600 K its phonons are strongly damped. Heat then also shifts their frequencies, which is left out, and can change the value by a third or more. The widths and the four-phonon share may be too high, and the conductivity too low, since the crystal has stiff bonds, with phonons up to 2593 cm⁻¹, and where such bonds swing, as in a molecular ion, this method can overstate four-phonon scattering. Hydrogen's zero-point motion is large, and its effect on the force constants is left out. In our test, r²SCAN gave LiH 1.5 times its measured conductivity, and NaH 3 times a pressed pellet's.", "A separate calculation of its harmonic spectrum, by frozen waves, found no imaginary mode at its own wavevectors."]}, "run_times": {"this_property": ["Drawing of randomly displaced supercells: 2 s on 4 vCPUs (AMD EPYC).", "r²SCAN single point, 50 runs: from 7 s (78 atoms, 9 k-points) to 28 s (130 atoms, 12 k-points) on 16 vCPUs (AMD EPYC), summing to 12 min.", "r²SCAN DFPT permittivity and Born charges with their ground state (26 atoms, 3×3×3 k-mesh, further k-points of its own for the field's response): 10 s on 16 vCPUs (AMD EPYC).", "phono3py and FourPhonon, phonon Boltzmann transport with three-phonon scattering and randomly sampled four-phonon processes, after a fit of force constants to given forces (26 atoms, 343 three-phonon q-points): 2.2 min on 16 vCPUs (Intel Xeon).", "Together these used 4.0 vCPU-hours."]}}